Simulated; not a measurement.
{"series": "dissociative adsorption, as the reaction changes (crystal: Si; face: (001)-2×1; cover of the other sites: H; a guest atom: with one Ga atom in the nearest like top site that isn't bonded to the site; at the two atoms of one dimer (bare Si and bare Si))", "what_changes": "the reaction", "about": "These values are gathered from the members' own records, and the series may have further members that aren't given here. A pair of members is compared in the methods that have both. The methods disagree on it if two put it in opposite orders, each by more than any stated margin, and it's otherwise too close to tell if one is within that margin. Signs are counted likewise. A percentage is null where the mean size is within the margin. Agreement between methods doesn't show that they're right.", "quantities": [{"quantity": "the barrier from the lowest earlier minimum on the surface to the saddle, in eV", "methods_and_checks": [{"for": ["B₂H₆(g) → BH₃* + BH₃(g)", "Ge₂H₆(g) → GeH₃* + GeH₃*", "SiHCl₃(g) → SiHCl₂* + Cl*", "Si₂H₆(g) → SiH₃* + SiH₃*"], "about": "Plane-wave PAW DFT on slabs in the DFT code, with no zero-point terms. A learned potential proposed the structures, r²SCAN+rVV10 converged them, and any other method is a single point on those. This sort of step missed our check against measurements. Against 3 measured activation energies of hydrides' and HCl's sticking on Si(001) and Ge(001), with zero-point terms added and the lowest of our mechanisms for each, r²SCAN+rVV10 was off by 0.33 eV on average (98% of their mean size), and too low in each. On the same structures the error was 0.26 eV (77%) in HSE06-D3(BJ), 0.21 eV (62%) in rev-vdW-DF2, 0.19 eV (57%) in RPBE. An apparent activation energy of sticking is only a rough measure of the saddle's energy from the gas. RPBE has no dispersion term, so can put a state that dispersion binds, as it does a large adsorbed molecule, far too high. The methods' agreement is therefore also counted without it."}, {"for": ["SiH₂Cl₂(g) → SiH₂Cl* + Cl*"], "about": "Plane-wave PAW DFT on slabs in the DFT code, with no zero-point terms. A learned potential proposed the structures, r²SCAN+rVV10 converged them, and any other method is a single point on those. This sort of step missed our check against measurements. Against 3 measured activation energies of hydrides' and HCl's sticking on Si(001) and Ge(001), with zero-point terms added and the lowest of our mechanisms for each, r²SCAN+rVV10 was off by 0.33 eV on average (98% of their mean size), and too low in each. On the same structures the error was 0.26 eV (77%) in HSE06-D3(BJ), 0.21 eV (62%) in rev-vdW-DF2, 0.19 eV (57%) in RPBE. An apparent activation energy of sticking is only a rough measure of the saddle's energy from the gas. RPBE has no dispersion term, so can put a state that dispersion binds, as it does a large adsorbed molecule, far too high. The methods' agreement is therefore also counted without it. A value “on a cluster” is a hybrid's on the slab, corrected to the named method on a cluster that is cut from it, and so isn't independent of that hybrid's."}], "members": [{"member": "B₂H₆(g) → BH₃* + BH₃(g)", "note": "No path was found."}, {"member": "Ge₂H₆(g) → GeH₃* + GeH₃*", "note": "No path was found."}, {"member": "SiHCl₃(g) → SiHCl₂* + Cl*", "r²SCAN+rVV10": 0.25, "HSE06-D3(BJ)": 0.22, "rev-vdW-DF2": 0.23, "RPBE": 0.23}, {"member": "SiH₂Cl₂(g) → SiH₂Cl* + Cl*", "r²SCAN+rVV10": 0.13, "HSE06-D3(BJ)": 0.11, "rev-vdW-DF2": 0.12, "RPBE": 0.06, "ωB97M-V on a cluster": 0.15}, {"member": "Si₂H₆(g) → SiH₃* + SiH₃*", "r²SCAN+rVV10": 0.61, "HSE06-D3(BJ)": 0.69, "rev-vdW-DF2": 0.62, "RPBE": 0.46}], "agreement": {"margin": 0.03, "all methods but RPBE and ωB97M-V on a cluster": {"on_each_member's_sign": {"agree": 3, "disagree": 0}, "on_each_pair's_order": {"agree": 3, "disagree": 0}}, "all methods": {"on_each_member's_sign": {"agree": 3, "disagree": 0}, "on_each_pair's_order": {"agree": 3, "disagree": 0}}, "HSE06-D3(BJ) against r²SCAN+rVV10": {"on_each_member's_sign": {"agree": 3, "disagree": 0}, "on_each_pair's_order": {"agree": 3, "disagree": 0}, "mean_difference": 0.01, "mean_absolute_difference_as_percent_of_the_mean_size": 13.1, "mean_absolute_difference_in_changes_between_members_as_percent_of_their_mean_size": 22.9}, "rev-vdW-DF2 against r²SCAN+rVV10": {"on_each_member's_sign": {"agree": 3, "disagree": 0}, "on_each_pair's_order": {"agree": 3, "disagree": 0}, "mean_difference": -0.00667, "mean_absolute_difference_as_percent_of_the_mean_size": 4.0, "mean_absolute_difference_in_changes_between_members_as_percent_of_their_mean_size": 6.2}, "RPBE against r²SCAN+rVV10": {"on_each_member's_sign": {"agree": 3, "disagree": 0}, "on_each_pair's_order": {"agree": 3, "disagree": 0}, "mean_difference": -0.08, "mean_absolute_difference_as_percent_of_the_mean_size": 24.2, "mean_absolute_difference_in_changes_between_members_as_percent_of_their_mean_size": 27.1}}}, {"quantity": "the largest rise on the whole way from the reactants to the products, any desorption included, in eV", "methods_and_checks": [{"for": ["B₂H₆(g) → BH₃* + BH₃(g)", "Ge₂H₆(g) → GeH₃* + GeH₃*", "SiHCl₃(g) → SiHCl₂* + Cl*", "Si₂H₆(g) → SiH₃* + SiH₃*"], "about": "Plane-wave PAW DFT on slabs in the DFT code, with no zero-point terms. A learned potential proposed the structures, r²SCAN+rVV10 converged them, and any other method is a single point on those. This sort of step missed our check against measurements. Against 3 measured activation energies of hydrides' and HCl's sticking on Si(001) and Ge(001), with zero-point terms added and the lowest of our mechanisms for each, r²SCAN+rVV10 was off by 0.33 eV on average (98% of their mean size), and too low in each. On the same structures the error was 0.26 eV (77%) in HSE06-D3(BJ), 0.21 eV (62%) in rev-vdW-DF2, 0.19 eV (57%) in RPBE. An apparent activation energy of sticking is only a rough measure of the saddle's energy from the gas. RPBE has no dispersion term, so can put a state that dispersion binds, as it does a large adsorbed molecule, far too high. The methods' agreement is therefore also counted without it."}, {"for": ["SiH₂Cl₂(g) → SiH₂Cl* + Cl*"], "about": "Plane-wave PAW DFT on slabs in the DFT code, with no zero-point terms. A learned potential proposed the structures, r²SCAN+rVV10 converged them, and any other method is a single point on those. This sort of step missed our check against measurements. Against 3 measured activation energies of hydrides' and HCl's sticking on Si(001) and Ge(001), with zero-point terms added and the lowest of our mechanisms for each, r²SCAN+rVV10 was off by 0.33 eV on average (98% of their mean size), and too low in each. On the same structures the error was 0.26 eV (77%) in HSE06-D3(BJ), 0.21 eV (62%) in rev-vdW-DF2, 0.19 eV (57%) in RPBE. An apparent activation energy of sticking is only a rough measure of the saddle's energy from the gas. RPBE has no dispersion term, so can put a state that dispersion binds, as it does a large adsorbed molecule, far too high. The methods' agreement is therefore also counted without it. A value “on a cluster” is a hybrid's on the slab, corrected to the named method on a cluster that is cut from it, and so isn't independent of that hybrid's."}], "members": [{"member": "B₂H₆(g) → BH₃* + BH₃(g)", "note": "No path was found."}, {"member": "Ge₂H₆(g) → GeH₃* + GeH₃*", "note": "No path was found."}, {"member": "SiHCl₃(g) → SiHCl₂* + Cl*", "r²SCAN+rVV10": 0.25, "HSE06-D3(BJ)": 0.22, "rev-vdW-DF2": 0.23, "RPBE": 0.41}, {"member": "SiH₂Cl₂(g) → SiH₂Cl* + Cl*", "r²SCAN+rVV10": 0.13, "HSE06-D3(BJ)": 0.11, "rev-vdW-DF2": 0.12, "RPBE": 0.2, "ωB97M-V on a cluster": 0.15}, {"member": "Si₂H₆(g) → SiH₃* + SiH₃*", "r²SCAN+rVV10": 0.61, "HSE06-D3(BJ)": 0.69, "rev-vdW-DF2": 0.62, "RPBE": 0.69}], "agreement": {"margin": 0.03, "all methods but RPBE and ωB97M-V on a cluster": {"on_each_member's_sign": {"agree": 3, "disagree": 0}, "on_each_pair's_order": {"agree": 3, "disagree": 0}}, "all methods": {"on_each_member's_sign": {"agree": 3, "disagree": 0}, "on_each_pair's_order": {"agree": 3, "disagree": 0}}, "HSE06-D3(BJ) against r²SCAN+rVV10": {"on_each_member's_sign": {"agree": 3, "disagree": 0}, "on_each_pair's_order": {"agree": 3, "disagree": 0}, "mean_difference": 0.01, "mean_absolute_difference_as_percent_of_the_mean_size": 13.1, "mean_absolute_difference_in_changes_between_members_as_percent_of_their_mean_size": 22.9}, "rev-vdW-DF2 against r²SCAN+rVV10": {"on_each_member's_sign": {"agree": 3, "disagree": 0}, "on_each_pair's_order": {"agree": 3, "disagree": 0}, "mean_difference": -0.00667, "mean_absolute_difference_as_percent_of_the_mean_size": 4.0, "mean_absolute_difference_in_changes_between_members_as_percent_of_their_mean_size": 6.2}, "RPBE against r²SCAN+rVV10": {"on_each_member's_sign": {"agree": 3, "disagree": 0}, "on_each_pair's_order": {"agree": 3, "disagree": 0}, "mean_difference": 0.103, "mean_absolute_difference_as_percent_of_the_mean_size": 31.3, "mean_absolute_difference_in_changes_between_members_as_percent_of_their_mean_size": 18.7}}}, {"quantity": "the saddle's energy from the gas, in eV", "methods_and_checks": [{"for": ["B₂H₆(g) → BH₃* + BH₃(g)", "Ge₂H₆(g) → GeH₃* + GeH₃*", "SiHCl₃(g) → SiHCl₂* + Cl*", "Si₂H₆(g) → SiH₃* + SiH₃*"], "about": "Plane-wave PAW DFT on slabs in the DFT code, with no zero-point terms. A learned potential proposed the structures, r²SCAN+rVV10 converged them, and any other method is a single point on those. This sort of step missed our check against measurements. Against 3 measured activation energies of hydrides' and HCl's sticking on Si(001) and Ge(001), with zero-point terms added and the lowest of our mechanisms for each, r²SCAN+rVV10 was off by 0.33 eV on average (98% of their mean size), and too low in each. On the same structures the error was 0.26 eV (77%) in HSE06-D3(BJ), 0.21 eV (62%) in rev-vdW-DF2, 0.19 eV (57%) in RPBE. An apparent activation energy of sticking is only a rough measure of the saddle's energy from the gas. RPBE has no dispersion term, so can put a state that dispersion binds, as it does a large adsorbed molecule, far too high. The methods' agreement is therefore also counted without it."}, {"for": ["SiH₂Cl₂(g) → SiH₂Cl* + Cl*"], "about": "Plane-wave PAW DFT on slabs in the DFT code, with no zero-point terms. A learned potential proposed the structures, r²SCAN+rVV10 converged them, and any other method is a single point on those. This sort of step missed our check against measurements. Against 3 measured activation energies of hydrides' and HCl's sticking on Si(001) and Ge(001), with zero-point terms added and the lowest of our mechanisms for each, r²SCAN+rVV10 was off by 0.33 eV on average (98% of their mean size), and too low in each. On the same structures the error was 0.26 eV (77%) in HSE06-D3(BJ), 0.21 eV (62%) in rev-vdW-DF2, 0.19 eV (57%) in RPBE. An apparent activation energy of sticking is only a rough measure of the saddle's energy from the gas. RPBE has no dispersion term, so can put a state that dispersion binds, as it does a large adsorbed molecule, far too high. The methods' agreement is therefore also counted without it. A value “on a cluster” is a hybrid's on the slab, corrected to the named method on a cluster that is cut from it, and so isn't independent of that hybrid's."}], "members": [{"member": "B₂H₆(g) → BH₃* + BH₃(g)", "note": "No path was found."}, {"member": "Ge₂H₆(g) → GeH₃* + GeH₃*", "note": "No path was found."}, {"member": "SiHCl₃(g) → SiHCl₂* + Cl*", "r²SCAN+rVV10": -0.23, "HSE06-D3(BJ)": -0.43, "rev-vdW-DF2": -0.23, "RPBE": 0.41}, {"member": "SiH₂Cl₂(g) → SiH₂Cl* + Cl*", "r²SCAN+rVV10": -0.38, "HSE06-D3(BJ)": -0.56, "rev-vdW-DF2": -0.36, "RPBE": 0.2, "ωB97M-V on a cluster": -0.46}, {"member": "Si₂H₆(g) → SiH₃* + SiH₃*", "r²SCAN+rVV10": 0.1, "HSE06-D3(BJ)": -0.04, "rev-vdW-DF2": 0.13, "RPBE": 0.69}], "agreement": {"margin": 0.03, "all methods but RPBE and ωB97M-V on a cluster": {"on_each_member's_sign": {"agree": 2, "disagree": 1}, "on_each_pair's_order": {"agree": 3, "disagree": 0}}, "all methods": {"on_each_member's_sign": {"agree": 0, "disagree": 3}, "on_each_pair's_order": {"agree": 3, "disagree": 0}}, "HSE06-D3(BJ) against r²SCAN+rVV10": {"on_each_member's_sign": {"agree": 2, "disagree": 1}, "on_each_pair's_order": {"agree": 3, "disagree": 0}, "mean_difference": -0.173, "mean_absolute_difference_as_percent_of_the_mean_size": 73.2, "mean_absolute_difference_in_changes_between_members_as_percent_of_their_mean_size": 12.5}, "rev-vdW-DF2 against r²SCAN+rVV10": {"on_each_member's_sign": {"agree": 3, "disagree": 0}, "on_each_pair's_order": {"agree": 3, "disagree": 0}, "mean_difference": 0.0167, "mean_absolute_difference_as_percent_of_the_mean_size": 7.0, "mean_absolute_difference_in_changes_between_members_as_percent_of_their_mean_size": 6.2}, "RPBE against r²SCAN+rVV10": {"on_each_member's_sign": {"agree": 1, "disagree": 2}, "on_each_pair's_order": {"agree": 3, "disagree": 0}, "mean_difference": 0.603, "mean_absolute_difference_as_percent_of_the_mean_size": 254.9, "mean_absolute_difference_in_changes_between_members_as_percent_of_their_mean_size": 12.5}}}, {"quantity": "the adsorption energy, in eV", "methods_and_checks": [{"for": ["B₂H₆(g) → BH₃* + BH₃(g)", "Ge₂H₆(g) → GeH₃* + GeH₃*", "SiHCl₃(g) → SiHCl₂* + Cl*", "Si₂H₆(g) → SiH₃* + SiH₃*"], "about": "Plane-wave PAW DFT on slabs in the DFT code, with no zero-point terms. A learned potential proposed the structures, r²SCAN+rVV10 converged them, and any other method is a single point on those. This sort of step missed our check against measurements. Against 3 measured activation energies of hydrides' and HCl's sticking on Si(001) and Ge(001), with zero-point terms added and the lowest of our mechanisms for each, r²SCAN+rVV10 was off by 0.33 eV on average (98% of their mean size), and too low in each. On the same structures the error was 0.26 eV (77%) in HSE06-D3(BJ), 0.21 eV (62%) in rev-vdW-DF2, 0.19 eV (57%) in RPBE. An apparent activation energy of sticking is only a rough measure of the saddle's energy from the gas. RPBE has no dispersion term, so can put a state that dispersion binds, as it does a large adsorbed molecule, far too high. The methods' agreement is therefore also counted without it."}, {"for": ["SiH₂Cl₂(g) → SiH₂Cl* + Cl*"], "about": "Plane-wave PAW DFT on slabs in the DFT code, with no zero-point terms. A learned potential proposed the structures, r²SCAN+rVV10 converged them, and any other method is a single point on those. This sort of step missed our check against measurements. Against 3 measured activation energies of hydrides' and HCl's sticking on Si(001) and Ge(001), with zero-point terms added and the lowest of our mechanisms for each, r²SCAN+rVV10 was off by 0.33 eV on average (98% of their mean size), and too low in each. On the same structures the error was 0.26 eV (77%) in HSE06-D3(BJ), 0.21 eV (62%) in rev-vdW-DF2, 0.19 eV (57%) in RPBE. An apparent activation energy of sticking is only a rough measure of the saddle's energy from the gas. RPBE has no dispersion term, so can put a state that dispersion binds, as it does a large adsorbed molecule, far too high. The methods' agreement is therefore also counted without it. A value “on a cluster” is a hybrid's on the slab, corrected to the named method on a cluster that is cut from it, and so isn't independent of that hybrid's."}], "members": [{"member": "B₂H₆(g) → BH₃* + BH₃(g)", "r²SCAN+rVV10": -0.38, "HSE06-D3(BJ)": -0.47, "rev-vdW-DF2": -0.35, "RPBE": 0.12}, {"member": "Ge₂H₆(g) → GeH₃* + GeH₃*", "r²SCAN+rVV10": -0.58, "HSE06-D3(BJ)": -0.79, "rev-vdW-DF2": -0.55, "RPBE": 0.14}, {"member": "SiHCl₃(g) → SiHCl₂* + Cl*", "r²SCAN+rVV10": -0.48, "HSE06-D3(BJ)": -0.64, "rev-vdW-DF2": -0.46, "RPBE": 0.17}, {"member": "SiH₂Cl₂(g) → SiH₂Cl* + Cl*", "r²SCAN+rVV10": -0.5, "HSE06-D3(BJ)": -0.66, "rev-vdW-DF2": -0.48, "RPBE": 0.14, "ωB97M-V on a cluster": -0.61}, {"member": "Si₂H₆(g) → SiH₃* + SiH₃*", "r²SCAN+rVV10": -0.51, "HSE06-D3(BJ)": -0.73, "rev-vdW-DF2": -0.49, "RPBE": 0.23}], "agreement": {"margin": 0.03, "all methods but RPBE and ωB97M-V on a cluster": {"on_each_member's_sign": {"agree": 5, "disagree": 0}, "on_each_pair's_order": {"agree": 7, "disagree": 0, "too_close_to_tell": 3}}, "all methods": {"on_each_member's_sign": {"agree": 0, "disagree": 5}, "on_each_pair's_order": {"agree": 1, "disagree": 4, "too_close_to_tell": 5}}, "HSE06-D3(BJ) against r²SCAN+rVV10": {"on_each_member's_sign": {"agree": 5, "disagree": 0}, "on_each_pair's_order": {"agree": 7, "disagree": 0, "too_close_to_tell": 3}, "mean_difference": -0.168, "mean_absolute_difference_as_percent_of_the_mean_size": 34.3, "mean_absolute_difference_in_changes_between_members_as_percent_of_their_mean_size": 72.1}, "rev-vdW-DF2 against r²SCAN+rVV10": {"on_each_member's_sign": {"agree": 5, "disagree": 0}, "on_each_pair's_order": {"agree": 7, "disagree": 0, "too_close_to_tell": 3}, "mean_difference": 0.024, "mean_absolute_difference_as_percent_of_the_mean_size": 4.9, "mean_absolute_difference_in_changes_between_members_as_percent_of_their_mean_size": 7.0}, "RPBE against r²SCAN+rVV10": {"on_each_member's_sign": {"agree": 0, "disagree": 5}, "on_each_pair's_order": {"agree": 1, "disagree": 2, "too_close_to_tell": 7}, "mean_difference": 0.65, "mean_absolute_difference_as_percent_of_the_mean_size": 132.7, "mean_absolute_difference_in_changes_between_members_as_percent_of_their_mean_size": 130.2}}}, {"quantity": "the reaction energy, in eV", "methods_and_checks": [{"for": ["B₂H₆(g) → BH₃* + BH₃(g)", "Ge₂H₆(g) → GeH₃* + GeH₃*", "SiHCl₃(g) → SiHCl₂* + Cl*", "Si₂H₆(g) → SiH₃* + SiH₃*"], "about": "Plane-wave PAW DFT on slabs in the DFT code, with no zero-point terms. A learned potential proposed the structures, r²SCAN+rVV10 converged them, and any other method is a single point on those. This sort of step missed our check against measurements. Against 3 measured activation energies of hydrides' and HCl's sticking on Si(001) and Ge(001), with zero-point terms added and the lowest of our mechanisms for each, r²SCAN+rVV10 was off by 0.33 eV on average (98% of their mean size), and too low in each. On the same structures the error was 0.26 eV (77%) in HSE06-D3(BJ), 0.21 eV (62%) in rev-vdW-DF2, 0.19 eV (57%) in RPBE. An apparent activation energy of sticking is only a rough measure of the saddle's energy from the gas. RPBE has no dispersion term, so can put a state that dispersion binds, as it does a large adsorbed molecule, far too high. The methods' agreement is therefore also counted without it."}, {"for": ["SiH₂Cl₂(g) → SiH₂Cl* + Cl*"], "about": "Plane-wave PAW DFT on slabs in the DFT code, with no zero-point terms. A learned potential proposed the structures, r²SCAN+rVV10 converged them, and any other method is a single point on those. This sort of step missed our check against measurements. Against 3 measured activation energies of hydrides' and HCl's sticking on Si(001) and Ge(001), with zero-point terms added and the lowest of our mechanisms for each, r²SCAN+rVV10 was off by 0.33 eV on average (98% of their mean size), and too low in each. On the same structures the error was 0.26 eV (77%) in HSE06-D3(BJ), 0.21 eV (62%) in rev-vdW-DF2, 0.19 eV (57%) in RPBE. An apparent activation energy of sticking is only a rough measure of the saddle's energy from the gas. RPBE has no dispersion term, so can put a state that dispersion binds, as it does a large adsorbed molecule, far too high. The methods' agreement is therefore also counted without it. A value “on a cluster” is a hybrid's on the slab, corrected to the named method on a cluster that is cut from it, and so isn't independent of that hybrid's."}], "members": [{"member": "B₂H₆(g) → BH₃* + BH₃(g)", "r²SCAN+rVV10": -0.1, "HSE06-D3(BJ)": -0.06, "rev-vdW-DF2": 0.03, "RPBE": 0.23}, {"member": "Ge₂H₆(g) → GeH₃* + GeH₃*", "r²SCAN+rVV10": -2.63, "HSE06-D3(BJ)": -2.85, "rev-vdW-DF2": -2.43, "RPBE": -1.82}, {"member": "SiHCl₃(g) → SiHCl₂* + Cl*", "r²SCAN+rVV10": -2.57, "HSE06-D3(BJ)": -2.78, "rev-vdW-DF2": -2.41, "RPBE": -1.71}, {"member": "SiH₂Cl₂(g) → SiH₂Cl* + Cl*", "r²SCAN+rVV10": -2.58, "HSE06-D3(BJ)": -2.76, "rev-vdW-DF2": -2.4, "RPBE": -1.74}, {"member": "Si₂H₆(g) → SiH₃* + SiH₃*", "r²SCAN+rVV10": -2.64, "HSE06-D3(BJ)": -2.84, "rev-vdW-DF2": -2.45, "RPBE": -1.85}], "agreement": {"margin": 0.03, "all methods but RPBE": {"on_each_member's_sign": {"agree": 4, "disagree": 0, "too_close_to_tell": 1}, "on_each_pair's_order": {"agree": 6, "disagree": 0, "too_close_to_tell": 4}}, "all methods": {"on_each_member's_sign": {"agree": 4, "disagree": 1}, "on_each_pair's_order": {"agree": 6, "disagree": 0, "too_close_to_tell": 4}}, "HSE06-D3(BJ) against r²SCAN+rVV10": {"on_each_member's_sign": {"agree": 5, "disagree": 0}, "on_each_pair's_order": {"agree": 8, "disagree": 0, "too_close_to_tell": 2}, "mean_difference": -0.154, "mean_absolute_difference_as_percent_of_the_mean_size": 8.1, "mean_absolute_difference_in_changes_between_members_as_percent_of_their_mean_size": 10.7}, "rev-vdW-DF2 against r²SCAN+rVV10": {"on_each_member's_sign": {"agree": 4, "disagree": 0, "too_close_to_tell": 1}, "on_each_pair's_order": {"agree": 6, "disagree": 0, "too_close_to_tell": 4}, "mean_difference": 0.172, "mean_absolute_difference_as_percent_of_the_mean_size": 8.2, "mean_absolute_difference_in_changes_between_members_as_percent_of_their_mean_size": 3.3}, "RPBE against r²SCAN+rVV10": {"on_each_member's_sign": {"agree": 4, "disagree": 1}, "on_each_pair's_order": {"agree": 8, "disagree": 0, "too_close_to_tell": 2}, "mean_difference": 0.726, "mean_absolute_difference_as_percent_of_the_mean_size": 34.5, "mean_absolute_difference_in_changes_between_members_as_percent_of_their_mean_size": 21.6}}}]}